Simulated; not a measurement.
{"formula": "BaLa2Mg9", "space_group": "R-3m", "property": "Bader charges", "method": {"name": "r²SCAN, with Bader's analysis of the density", "program": "our DFT code", "known_error": "In our tests on over 100 crystals, our DFT code's and VASP's mean charges of an element differed by 0.01 e in the median, and by about 0.3 e at most, in perchlorates, where our DFT code's match a calculation with all the electrons."}, "notes": ["Sites are numbered by element in the order of the structure's list, and are given only where an element's atoms differ by 0.05 e or more.", "A Bader charge is not an oxidation state: in a salt it's usually smaller, and in an alloy it also counts how the atoms share the space.", "Our own script averages the atoms' charges, and gives any maximum of the density on a bond between two like atoms of a non-metal or metalloid to those atoms.", "Electrons between the atoms, as in an electride, count as an atom's unless the density has a maximum there."], "values": {"mean_charges_e": {"Ba": 1.03, "La": 0.82, "Mg": -0.3}, "charges_of_unlike_sites_e": {"Mg1": 0.2, "Mg2": -0.93, "Mg3": -0.17}, "mean_basin_volumes_Å3": {"Ba": 32.4, "La": 32.5, "Mg": 27.6}}, "structure": {"cell": {"a": 6.258, "c": 30.59}, "sites": [["Ba", "3a", 0, 0, 0], ["La", "6c", 0, 0, 0.1482], ["Mg", "3b", 0, 0, 0.5], ["Mg", "6c", 0, 0, 0.3343], ["Mg", "18h", 0.1654, 0.8346, 0.2492]], "relaxed_in": "r²SCAN", "starting_structure": "a calculated one from the Alexandria database"}, "ground_state": {"method": "r²SCAN", "program": "our DFT code", "energy_above_hull_meV_per_atom": 28, "magnetic_order": "none"}, "run_times": {"this_property": ["Our DFT code, r²SCAN single point with Bader charges (12 atoms, 256 k-points): 37 s on 4 vCPUs (AMD EPYC)."]}}